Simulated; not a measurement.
{"formula": "MgS", "space_group": "Fm-3m", "property": "the optical frequencies, with the atoms that move in each", "method": {"name": "lattice dynamics at Γ, starting from the crystal as relaxed in AM05", "program": "VASP 6.6.1", "run_in": "AM05", "as_run": ["VASP calculated the vibrations at Γ from displacements in AM05, for the relaxed crystal."], "in_general": "The harmonic frequencies at the zone centre of the primitive cell are calculated in the ground state's own method and magnetic order, for a metal or an insulator. They leave out the longitudinal shift, anharmonicity and the rest of the zone, so they can't show that a crystal is stable. Against 15 or more crystals' measurements, r²SCAN's and HSE06's highest frequency was typically 2 or 3% off, more if soft. Our DFT code gives the force constants, or VASP the forces on displaced atoms, from which our own scripts take them. The scripts impose the crystal's symmetry and the acoustic sum rule, and find the modes."}, "notes": ["VASP calculated the vibrations at Γ from displacements in AM05, for the relaxed crystal."], "values": {"lowest_optical_vibration_at_Γ_in_cm⁻¹": 238, "highest_vibration_at_Γ_without_the_longitudinal_shift_in_cm⁻¹": 238}, "structure": {"cell": {"a": 5.193}, "sites": [["Mg", "4a", 0, 0, 0], ["S", "4b", 0.5, 0.5, 0.5]], "relaxed_in": "AM05", "starting_structure": "a measured one from the Crystallography Open Database"}, "notes_on_the_results": {"notes": ["Optical vibrations at Γ in cm⁻¹: 238 (×3). Its kinetic energy is 57% Mg and 43% S. In a polar crystal these are the transverse frequencies.", "Each element's frequency in cm⁻¹, if one of its atoms moved in every primitive cell, all in step, with the other atoms held, as a root mean square over sites and directions: Mg 179 and S 156. That leaves out the forces between an atom and its own copies, the nearest 3.7 Å away, so an atom that moved alone could be far faster. The root mean square of all the frequencies at Γ, with the three acoustic ones as zero, is 168 cm⁻¹."]}, "run_times": {"this_calculation": ["VASP, AM05 forces in one displaced cell for Γ phonons, 2 runs (2 atoms, 6×6×6 k-mesh): 12 to 16 s each on 16 vCPUs."]}}